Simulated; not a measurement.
{"series": "Loss of a proton from Pb(II) with 1 × sulfate, at a net charge of q", "what_changes": "the net charge q, by protons", "about": "These values are gathered from the members' own records, and the series may have further members that aren't given here. A pair of members is compared in the methods that have both. The methods disagree on it if two put it in opposite orders, each by more than any stated margin, and it's otherwise too close to tell if one is within that margin. Signs are counted likewise. A percentage is null where the mean size is within the margin. Agreement between methods doesn't show that they're right.", "quantities": [{"quantity": "pKa, with 12 outer waters", "methods_and_checks": ["Single points in def2-TZVPD and SMD water, with any CCSD(T) in a local approximation (DLPNO) and near its basis limit, on B3LYP-D4's structures and vibrations of the lowest forms that a learned potential proposed, at 25 °C. Any CCSD(T) has ωB97M-V's outer waters. All methods share their arrangements, which scatter by about 6 kJ/mol a solute, so small differences between members may be chance. Against 183 pKa values of complexes and oxoacids that were measured, or follow from measured constants, ωB97M-V's values with 12 outer waters were 1.6 powers of ten off on average (26% of their mean size), with a mean error of −0.3. The other methods' average misses were: PBE0-D3(BJ) 2.2, r²SCAN-D4 2.6, CCSD(T) 2.1 (on 81). Between like-charged cases that differ only in the ion or the ligand, the 1548 changes were off by 55% of their measured mean size, and 90% of the 1221 of a power of ten or more had the right sign. Within one oxidation state, the 563 changes were off by 80% of their measured mean size, and 85% of the 362 of a power of ten or more had the right sign. The check of ωB97M-V, whose marks were 2 powers of ten, 50% and 85%, was missed. "], "members": [{"member": "q = +1", "note": "[Pb(HSO₄)(H₂O)₆]⁺ ⇌ [Pb(SO₄)(H₂O)₃] + 3 H₂O + H⁺.", "ωB97M-V": 0.9, "PBE0-D3(BJ)": -0.2, "r²SCAN-D4": -0.5}, {"member": "q = 0", "note": "[Pb(SO₄)(H₂O)₃] + H₂O ⇌ [Pb(SO₄)(OH)(H₂O)₃]⁻ + H⁺.", "ωB97M-V": 7.8, "PBE0-D3(BJ)": 7.5, "r²SCAN-D4": 6.2}], "agreement": {"margin": 0.5, "all methods": {"on_each_member's_sign": {"agree": 1, "disagree": 0, "too_close_to_tell": 1}, "on_each_pair's_order": {"agree": 1, "disagree": 0}}, "PBE0-D3(BJ) against ωB97M-V": {"on_each_member's_sign": {"agree": 1, "disagree": 0, "too_close_to_tell": 1}, "on_each_pair's_order": {"agree": 1, "disagree": 0}, "mean_difference": -0.7, "mean_absolute_difference_as_percent_of_the_mean_size": 16.1, "mean_absolute_difference_in_changes_between_members_as_percent_of_their_mean_size": 11.6}, "r²SCAN-D4 against ωB97M-V": {"on_each_member's_sign": {"agree": 1, "disagree": 0, "too_close_to_tell": 1}, "on_each_pair's_order": {"agree": 1, "disagree": 0}, "mean_difference": -1.5, "mean_absolute_difference_as_percent_of_the_mean_size": 34.5, "mean_absolute_difference_in_changes_between_members_as_percent_of_their_mean_size": 2.9}}}, {"quantity": "pKa, with no outer waters", "methods_and_checks": ["Single points in def2-TZVPD and SMD water, with any CCSD(T) in a local approximation (DLPNO) and near its basis limit, on B3LYP-D4's structures and vibrations of the lowest forms that a learned potential proposed, at 25 °C. Each species' form was chosen by ωB97M-V, allowing for outer waters, and so needn't be its lowest without them, or in another method. Against 184 pKa values of complexes and oxoacids that were measured, or follow from measured constants, ωB97M-V's values with no outer waters were 3.7 powers of ten off on average (61% of their mean size), with a mean error of −1.6. The other methods' average misses were: PBE0-D3(BJ) 3.7, r²SCAN-D4 3.6, LC-ωPBE-D3(BJ) 3.8, CCSD(T) 4.3 (on 98). Between like-charged cases that differ only in the ion or the ligand, the 1583 changes were off by 91% of their measured mean size, and 87% of the 1256 of a power of ten or more had the right sign. Within one oxidation state, the 564 changes were off by 118% of their measured mean size, and 85% of the 363 of a power of ten or more had the right sign. The check of ωB97M-V, whose marks were 2 powers of ten, 50% and 85%, was missed. "], "members": [{"member": "q = +1", "note": "[Pb(HSO₄)(H₂O)₅]⁺ ⇌ [Pb(SO₄)(H₂O)₃] + 2 H₂O + H⁺.", "ωB97M-V": -5.3, "PBE0-D3(BJ)": -2.4, "r²SCAN-D4": -3.3, "LC-ωPBE-D3(BJ)": -3.3, "CCSD(T)": -3.8}, {"member": "q = 0", "note": "[Pb(SO₄)(H₂O)₃] ⇌ [Pb(SO₄)(OH)(H₂O)]⁻ + H₂O + H⁺.", "ωB97M-V": 7.4, "PBE0-D3(BJ)": 9.6, "r²SCAN-D4": 8.9, "LC-ωPBE-D3(BJ)": 9.4, "CCSD(T)": 7.9}], "agreement": {"margin": 0.5, "all methods": {"on_each_member's_sign": {"agree": 2, "disagree": 0}, "on_each_pair's_order": {"agree": 1, "disagree": 0}}, "PBE0-D3(BJ) against ωB97M-V": {"on_each_member's_sign": {"agree": 2, "disagree": 0}, "on_each_pair's_order": {"agree": 1, "disagree": 0}, "mean_difference": 2.55, "mean_absolute_difference_as_percent_of_the_mean_size": 40.2, "mean_absolute_difference_in_changes_between_members_as_percent_of_their_mean_size": 5.5}, "r²SCAN-D4 against ωB97M-V": {"on_each_member's_sign": {"agree": 2, "disagree": 0}, "on_each_pair's_order": {"agree": 1, "disagree": 0}, "mean_difference": 1.75, "mean_absolute_difference_as_percent_of_the_mean_size": 27.6, "mean_absolute_difference_in_changes_between_members_as_percent_of_their_mean_size": 3.9}, "LC-ωPBE-D3(BJ) against ωB97M-V": {"on_each_member's_sign": {"agree": 2, "disagree": 0}, "on_each_pair's_order": {"agree": 1, "disagree": 0}, "mean_difference": 2.0, "mean_absolute_difference_as_percent_of_the_mean_size": 31.5, "mean_absolute_difference_in_changes_between_members_as_percent_of_their_mean_size": 0.0}, "CCSD(T) against ωB97M-V": {"on_each_member's_sign": {"agree": 2, "disagree": 0}, "on_each_pair's_order": {"agree": 1, "disagree": 0}, "mean_difference": 1.0, "mean_absolute_difference_as_percent_of_the_mean_size": 15.7, "mean_absolute_difference_in_changes_between_members_as_percent_of_their_mean_size": 7.9}}}]}